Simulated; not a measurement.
{"formula": "SrMgGa2Si", "space_group": "Imm2", "property": "plasma frequency and Fermi velocity", "method": {"name": "r²SCAN", "program": "The DFT code and BoltzTraP2 26.3.1", "known_error": "In our tests on 28 metals, its plasma frequencies missed the measured ones by 13% in the median and were mostly too high, most of all in the magnets Fe and FeSn, at 1.7 and 2.6 times the measured."}, "notes": ["BoltzTraP2 interpolated the bands from 5842 irreducible k-points. The sums over the Fermi surface are at 300 K, without spin–orbit coupling. The plasma frequency is Drude's, unscreened. All electrons are taken to have one mean free path λ, which isn't calculated. Correlations that make electrons heavier are left out."], "values": {"plasma_frequency_eV": 3.15, "rms_fermi_velocity_1e5_m_per_s": 5.59, "resistivity_times_mean_free_path_1e-16_ohm_m2": 29.7, "lowest_plasma_frequency_eV": 2.62, "highest_plasma_frequency_eV": 3.96, "resistivity_times_mean_free_path_along_best_axis_1e-16_ohm_m2": 20.1, "resistivity_times_mean_free_path_along_worst_axis_1e-16_ohm_m2": 39.3}, "structure": {"cell": {"a": 4.423, "b": 4.439, "c": 10.973}, "sites": [["Sr", "2a", 0, 0, 0], ["Mg", "2b", 0, 0.5, 0.2456], ["Ga", "2a", 0, 0, 0.3834], ["Ga", "2b", 0, 0.5, 0.749], ["Si", "2a", 0, 0, 0.6074]], "relaxed_in": "r²SCAN", "starting_structure": "a calculated one from the Alexandria database"}, "ground_state": {"method": "r²SCAN", "program": "dft", "energy_above_hull_meV_per_atom": 62, "magnetic_order": "none"}, "notes_on_the_results": {"notes": ["The plasma frequency is 3.96 eV along b, 2.66 along a and 2.62 along c, with a root mean square of 3.15. On their own k-mesh, these sums have 0.26 states per eV and atom at the Fermi level.", "The resistivity times λ is 20.1 × 10⁻¹⁶ Ω m² along b, 39.1 along a and 39.3 along c, with a harmonic mean of 29.7."]}, "run_times": {"this_property": ["r²SCAN single point with band energies, 6 runs (5 atoms, 400 k-points): from 16 s (bands at 152 k-points) to 27 s (bands at 320 k-points) on 4 vCPUs (AMD EPYC), summing to 2.3 min.", "r²SCAN single point with band energies, 4 runs (5 atoms, 400 k-points): from 16 s (bands at 787 k-points) to 39 s (bands at 2,921 k-points) on 16 vCPUs (AMD EPYC), summing to 1.9 min.", "BoltzTraP2, band interpolation and Boltzmann transport, 4 runs (5 atoms, 4 bands): from 7 s (152 irreducible k-points) to 30 s (2,236 irreducible k-points) on 4 vCPUs (Intel Xeon), summing to 52 s.", "BoltzTraP2, band interpolation and Boltzmann transport (5 atoms, 4 bands, 5,842 irreducible k-points): 2.0 min on 32 vCPUs (AMD EPYC).", "Together these used 1.8 vCPU-hours."]}}